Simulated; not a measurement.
{"formula": "Ca2(O2)Cl3", "space_group": "C2/m", "property": "refractive index and optical absorption", "method": {"name": "r²SCAN by independent particles, moved to HSE06's gap, without excitons, local fields, phonons or spin–orbit coupling", "program": "dft", "known_error": "We have no test on magnets, and in our tests on 54 other crystals with direct gaps over 1.2 eV, it missed the refractive index measured below the gap by 3% on average."}, "notes": ["In a magnet one shift for all transitions is crude, and those within an ion's own shell, which colour many such crystals, are missing. Local fields, which are strong in a molecule or a molecular ion, would lower the index most along its bonds, and can halve the birefringence.", "The onsets share the error of HSE06's gap. We have no test on such magnets, and in our tests on 44 magnetic insulators of 3d metals HSE06 missed the measured gap by 0.7 eV on average.", "The remaining notes are on the crystal's structure and ground state.", "Where the moments lie on non-metals, the gap in r²SCAN can be far narrower than a hybrid functional's.", "r²SCAN can choose the wrong magnetic order, or give one to a crystal that really has none."], "caution": "Some of these results are doubtful; see the notes after them.", "structure": {"cell": {"a": 12.357, "b": 4.091, "c": 6.174, "beta": 98.79}, "sites": [["Ca", "4i", 0.3793, 0, 0.6913], ["O", "4g", 0, 0.3364, 0], ["Cl", "2c", 0, 0, 0.5], ["Cl", "4i", 0.2613, 0, 0.2611]], "relaxed_in": "r²SCAN", "starting_structure": "a calculated one from the Alexandria database"}, "values": {"refractive_index_at_long_wavelengths": 1.64, "electronic_permittivity": 2.69, "refractive_index_at_589_nm": 1.66, "refractive_index_at_589_nm_by_polarisation": {"at 40° from a": 1.61, "at 49° from c": 1.65, "along b": 1.71}, "birefringence_at_long_wavelengths": 0.098, "birefringence_at_589_nm": 0.104, "abbe_number": 48, "onset_of_direct_absorption_at_1_per_μm_eV": 3.68, "onset_above_band_gap_eV": 0.08, "onset_of_direct_absorption_at_10_per_μm_eV": 7.69, "direct_absorption_at_589_nm_per_μm": 0, "efficiency_of_an_ideal_solar_cell_0.5_μm_thick_by_direct_absorption_percent": 0.2}, "ground_state": {"method": "r²SCAN", "program": "dft", "energy_above_hull_meV_per_atom": 71, "magnetic_order": "antiferromagnetic"}, "notes_on_the_results": {"notes": ["Every transition is moved up by 1.73 eV, which makes the least direct gap 3.68 eV, as in HSE06. The band gap in HSE06 is 3.60 eV, and without phonons nothing is absorbed between the two.", "The transition across r²SCAN's least direct gap is forbidden or nearly so: its Kane energy 2|p|²/m is under 0.01 eV. No transition at that point up to 3.0 eV higher has a mean Kane energy of 1 eV.", "Some polarisation reaches 1 per μm at 3.68 eV, but from 4.47 to 4.84 eV none does, and only at 4.92 eV do they all. The first polarisation lies nearly perpendicular to the ab plane and the last at 14° from a, 72° apart. In between, the strongest absorption falls back to 0.00 per μm, at 3.91 eV.", "Up to 11 eV, the mean ε₂, smoothed by 0.1 eV, has peaks of 0.13 at 4.4 eV, 0.27 at 5.5 eV, 1.9 at 7.8 eV and 4.1 at 10.2 eV.", "A weaker band lies below the main absorption, and the onset at 1 per μm may be either's."]}, "run_times": {"this_property": ["HSE06 single point with band energies (14 atoms, 24 k-points, bands at 6 k-points, spin-polarised): 39 s on 16 vCPUs (Intel Xeon).", "r²SCAN single point with independent-particle optics (14 atoms, 144 k-points, 72-point k-mesh for the optics, 132 bands, k·p interpolation between the k-points, spin-polarised): 31 s on 16 vCPUs (AMD EPYC).", "r²SCAN single point with independent-particle optics (14 atoms, 144 k-points, 1 k-point for the optics, 44 empty bands, spin-polarised): 16 s on 16 vCPUs (AMD EPYC).", "Together these used 23 vCPU-minutes."]}}